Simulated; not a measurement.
{"formula": "CrCoP", "space_group": "Pnma", "property": "surface energy and work function", "of": {"face": "(0 0 1)", "terminations": ["Cr, with P at 0.37 Å beneath it as cut", "Cr, with P at 0.28 Å, Co at 0.70 Å, Co at 1.55 Å and P at 1.99 Å beneath it as cut"]}, "method": {"name": "r²SCAN on a slab", "program": "dft", "known_error": "In our r²SCAN tests on four faces of Fe and Ni, work functions were 0.25 to 1.0 eV too low, and Fe's mean surface energy matched measurement; other magnets' are untested."}, "notes": ["Those differ slightly, which adds to the error of any difference between the runs, and can by itself fail a check.", "The surface stress is rough: in our test on one face of a metal, it went from 0.8 to 1.9 N/m with the mesh and the thickness.", "The moments are sizes, for each element's outermost atoms, however deep those lie. Each is within a sphere whose radius is about 0.4 of its atom's shortest bond, so a change in that bond at the face changes the value by that alone.", "The slab's two sides differ, so its energy and stress are their means, and any pair of numbers is in the order of the terminations.", "The slab is bare and stoichiometric. A learned potential (PET-OMat) chose its cut and starting positions, from which r²SCAN relaxed it, with its middle held. A reconstruction may have been missed, and no other thickness was tried.", "The remaining notes are on the crystal's structure and ground state.", "r²SCAN can give a metal moments that are too large, or that the real one lacks, and can choose the wrong order.", "r²SCAN's large moments on Cr made several metals' volumes over 5% too large in our tests."], "caution": "Some of these results are doubtful; see the notes after them.", "values": {"mean_surface_energy_J_per_m2": 2.04, "work_function_eV": [4.37, 4.26], "mean_tensile_surface_stress_averaged_over_directions_N_per_m": 1.0, "outer_atoms_move_out_from_slab_middle_A": [{"Cr": -0.05}, {"Cr": -0.07}], "moment_within_spheres_of_topmost_atoms_μB": [{"Cr": 3.3, "Co": 0.77}, {"Cr": 3.38, "Co": 0.9}], "their_moment_within_spheres_in_the_crystal_μB": [{"Cr": 2.57, "Co": 0.35}, {"Cr": 2.87, "Co": 0.36}]}, "structure": {"cell": {"a": 5.872, "b": 3.518, "c": 6.667}, "sites": [["Cr", "4c", 0.0258, 0.25, 0.1698], ["Co", "4c", 0.1441, 0.25, 0.5659], ["P", "4c", 0.2714, 0.25, 0.8757]], "relaxed_in": "r²SCAN", "starting_structure": "a calculated one from the Materials Project", "slab": {"atoms": 24, "thickness_A": 13.3, "surface_cell": {"a": 3.52, "b": 5.87, "gamma": 90.0}}}, "ground_state": {"method": "r²SCAN", "program": "dft", "energy_above_hull_meV_per_atom": 0, "magnetic_order": "ferrimagnetic", "kind_of_order_is_decided_in_this_method": false}, "notes_on_the_results": {"notes": ["The slab was started in the crystal's magnetic order, and no other was tried, but the spins of some Co atoms near a face turned over.", "The cut breaks 29.0 Cr–Co (2.68 to 2.74 Å), 19.4 Cr–P (2.49 to 2.56 Å) and 9.7 Co–P (2.20 to 2.22 Å) bonds per nm², for the two new faces together.", "Another cut of this face gives 1.98 J/m², as the mean of its two sides.", "The remaining notes are on the crystal's structure and ground state.", "The magnetic order is undecided, since the lowest states are too close to rank with confidence.", "In its magnetic order, a distortion strains the crystal by up to 0.4% and shifts atoms by up to 0.06 Å, which is averaged out in the structure that is given."]}, "run_times": {"this_property": ["The learned potential PET-OMat, first guess at the structure, which DFT may not use (12 atoms): 13 s on 4 vCPUs (AMD EPYC).", "The learned potential PET-OMat, screening and relaxations of candidate slabs, 3 runs (at most 96 atoms): from 61 s (1 face) to 4.0 min (13 faces) on 16 vCPUs, summing to 6.0 min.", "r²SCAN relaxation in a fixed cell, 4 runs (spin-polarised, cell with vacuum, 6 steps): from 2.2 min (24 atoms, 66 k-points) to 10 min (60 atoms, 24 k-points) on 16 vCPUs (AMD EPYC), summing to 21 min.", "r²SCAN single point (60 atoms, 54 k-points, spin-polarised, cell with vacuum): 5.7 min on 32 vCPUs (AMD EPYC).", "r²SCAN single point, 8 runs (spin-polarised): from 1.8 min (12 atoms, 1,600 k-points) to 5.3 min (48 atoms, 72 k-points, cell with vacuum) on 16 vCPUs (AMD EPYC), summing to 23 min.", "r²SCAN relaxation in a fixed cell (24 atoms, 77 k-points, spin-polarised, cell with vacuum, 5 steps): 9.1 min on 16 vCPUs (AMD EPYC).", "Together these used 19 vCPU-hours.", "These runs were for 5 cuts of its faces together."]}}